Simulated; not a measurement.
{"formula": "LaY9In2", "space_group": "P4/mmm", "property": "magnetic ground state among collinear orders", "method": {"name": "r²SCAN", "program": "dft", "known_error": "On metals with no moment on V to Ni or in an f shell in our tests, it told rightly whether a magnet has a net moment or is an antiferromagnet in 4 of 7, gave moments to 7 of 18 that have no magnetic order, and made weak magnets' moments several times too large. Its competing phases and elements may have used any of our builds. Put on one zero, their energies agreed within 0.13 meV per atom in nine of ten, but about one magnetic run in fifty ended in another state."}, "notes": ["The moments are spins alone, and a site's is that within a sphere whose radius is about 0.4 of its atom's shortest bond.", "A label such as Y3 counts that element's sites, in the structure's order.", "r²SCAN can give a metal moments that are too large, or that the real one lacks, and can choose the wrong order."], "caution": "Some of these results are doubtful; see the notes after them.", "values": {"magnetic_order": "antiferromagnetic", "kind_of_order_is_decided_in_this_method": false, "net_moment_μB_per_formula_unit": 0.0, "site_moments_μB": {"Y3": [0.47, -0.47], "Y4": [0.48, -0.48], "In": [0.05, -0.05]}, "list_of_orders": [{"order": "the ground state's order (spins opposed in none of the Y3–Y4 pairs at 3.47 Å and all of the Y3–Y3 pairs at 4.85 Å)", "energy_meV_per_magnetic_atom": -2.6}, {"order": "spins opposed in none of the Y3–Y4 pairs at 3.47 Å, all of the Y1–Y4 pairs at 3.69 Å and none of the Y3–Y3 pairs at 4.85 Å", "energy_meV_per_magnetic_atom": 0}, {"order": "parallel spins", "energy_meV_per_magnetic_atom": 3.6}]}, "structure": {"cell": {"a": 4.989, "c": 14.892}, "sites": [["La", "1a", 0, 0, 0], ["Y", "1c", 0.5, 0.5, 0], ["Y", "2e", 0, 0.5, 0.5], ["Y", "2h", 0.5, 0.5, 0.3422], ["Y", "4i", 0, 0.5, 0.1769], ["In", "2g", 0, 0, 0.3388]], "relaxed_in": "r²SCAN", "starting_structure": "a calculated one from the Alexandria database"}, "ground_state": {"method": "r²SCAN", "program": "dft", "energy_above_hull_meV_per_atom": 70}, "notes_on_the_results": {"notes": ["By their coarse meshes of k-points, the list's energies can be several meV off.", "The magnetic order is undecided, since the lowest states are too close to rank with confidence. One of them has a net moment of 2.7 μB per formula unit, and the values are for another. Spins are parallel out to 3.53 Å, and opposed in all of the Y3–Y3 pairs at 4.70 Å and in none at 4.99 Å. The spins form (001) layers 2.5 to 5.3 Å apart, two up and two down.", "This is the lowest state found from 70 collinear starts. The list's distances and energies, per magnetic atom, are from rougher runs with fewer k-points, on the structure relaxed from parallel spins. With the two compared states relaxed and with the full k-points, this state lies 13.7 meV per magnetic atom below parallel spins. The list leaves out the state without moments, which lies at +27. The atoms that count as magnetic here are 2/3 of the Y.", "This order ends lower than in the list, after a relaxation that strains the crystal by up to 2.1% and shifts atoms by up to 0.05 Å."]}}